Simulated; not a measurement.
{"formula": "TiIrZn", "space_group": "P-3m1", "property": "Mössbauer parameters", "of": {"nucleus": "193Ir"}, "method": {"name": "r²SCAN", "program": "dft", "known_error": "These runs use's own PAW data, which differ from the ground state's."}, "notes": ["Spin–orbit coupling is left out, which can move the gradients at and beside Ir. In our tests it moved some heavy elements' by next to nothing, and Bi's in Bi₂Se₃ by over half."], "structure": {"cell": {"a": 4.361, "c": 5.295}, "sites": [["Ti", "2d", "1/3", "2/3", 0.1845], ["Ir", "2d", "1/3", "2/3", 0.6981], ["Zn", "1a", 0, 0, 0], ["Zn", "1b", 0, 0, 0.5]], "relaxed_in": "r²SCAN", "starting_structure": "a calculated one from the Open Quantum Materials Database"}, "values": {"sites": {"Ir": {"isomer_shift_mm_per_s": 1.5, "quadrupole_splitting_mm_per_s": 0.81, "Vzz_1e21_V_per_m2": 5.26, "asymmetry": 0, "Vzz_axis": "along c (towards a neighbouring Ti)"}}}, "ground_state": {"method": "r²SCAN", "program": "dft", "energy_above_hull_meV_per_atom": 0, "magnetic_order": "none"}, "notes_on_the_results": {"notes": ["The parameters are for atoms at rest. Velocities are for the γ ray of 73 keV. The splitting has the sign of eQVzz, for the ground level's tabulated quadrupole moment Q of +751 mb (Stone, IAEA, INDC(NDS)-0833, 2021).", "By Löwdin's projections in the DFT code, Ir's d orbitals hold 8.13 electrons, and dxy + dx²−y² − (dxz + dyz)/2 − dz² is +0.08, with z along the axis of Vzz. These counts move charge from anions to cations, so they compare only between sites with like neighbours, and to about 0.03 electron. A positive imbalance makes Vzz more positive, but uneven p orbitals, which aren't counted, often outweigh it.", "The isomer shift is against Ir metal, from the density at the nucleus by a straight line that is fitted to the measured shifts of 7 sites. So few sites make the known error itself unsure, and five of them are complex ions, which we calculated in salts of our own choice."]}, "run_times": {"this_property": ["r²SCAN single point with electric field gradients (6 atoms, 5,808 k-points): 61 s on 4 vCPUs (Intel Xeon).", "r²SCAN single point with electric field gradients on a coarser k-mesh as a check (6 atoms, 2,304 k-points): 35 s on 4 vCPUs (Intel Xeon).", "r²SCAN single point (6 atoms, 1,152 k-points): 19 s on 4 vCPUs (AMD EPYC).", "Together these used 7.7 vCPU-minutes."]}}